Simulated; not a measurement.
{"material": "amorphous La₅₂Al₃₆Si₁₂ oxide", "family": "silicate, aluminate and oxynitride glasses", "design": {"Al": 36, "Mg": 0, "Sr": 0, "La": 52, "Y": 0, "Sc": 0, "Ta": 0, "Ti": 0, "nitrogen": 0}, "nominal_atomic_percent": {"La": 20.31, "Al": 14.06, "Si": 4.69, "O": 60.94}, "method": "A learned potential (a NEP fitted to r²SCAN) cooled 16 melts of about 401 atoms from 3320 K at 7 K/ps in LAMMPS. Anions were kept from pairing in the melts, and any percentage of N in the name is of the anions. The densities and neighbours are the potential's, at 300 K, over the 16 that stayed amorphous. The mean coordination counts the anions around a cation, which lie within 2.4 Å of Al, 3.2 Å of La and 2.1 Å of Si. The neighbours are counted in the same way. The rest are means over small cells, which the potential quenched faster. r²SCAN in the DFT code relaxed the atoms without spin, in a cell whose volume the potential had set, and HSE06 was run on the result. A gap lies between a cell's highest filled and lowest empty levels at Γ, so tail and defect states count. The formation energy is from the elements' crystals and O₂ and N₂ molecules, with no correction. The quench is many orders of magnitude faster than any real melt's, and the glass has no hydrogen or pores, so a deposited film may be denser or lighter. This composition may crystallise or unmix when it is really melted.", "check_against_measurements": {"summary": "This method's density was compared with 56 measurements on bulk silicate, aluminate and oxynitride glasses, of which 23 were new after the potential's last refit. It was 4% low on average and 11% low at worst, in the only glass with Ta, and a change between two glasses was off by 3.7% (root mean square). Only one glass had Ti, and every one with nitrogen also had Mg, Sr, Sc, Y or La. The number density is the same quantity over the known mean mass, so it has the same errors. No deposited film was compared, and nor was any gap, formation energy or coordination number.", "properties": {"density": {"bar": "met", "least_change_taken_as_resolved": "8%"}, "number density": {"bar": "met", "least_change_taken_as_resolved": "8%"}}}, "density_g_per_cm3": {"mean": 4.826, "standard_error": 0.006}, "atoms_per_nm3": {"mean": 67.458, "standard_error": 0.089}, "mean_coordination": {"mean": 5.612, "standard_error": 0.013}, "formation_energy_ev_per_atom": {"mean": -3.417, "standard_error": 0.003}, "r2scan_gap_ev": {"mean": 4.194, "standard_error": 0.039}, "hse06_gap_ev": {"mean": 5.249, "standard_error": 0.051}, "each_glass_density_g_per_cm3": [4.811, 4.852, 4.823, 4.838, 4.761, 4.836, 4.855, 4.8, 4.819, 4.827, 4.817, 4.832, 4.84, 4.835, 4.847, 4.819], "neighbours": {"Al": {"O": {"number": 4.095, "distance_angstrom": 1.78}}, "La": {"O": {"number": 7.034, "distance_angstrom": 2.565}}, "Si": {"O": {"number": 4.0, "distance_angstrom": 1.639}}}, "small_cells": {"asked": 6, "relaxed": 6, "with_hse06": 6, "whose_relaxation_ended_early": 0, "with_crystalline_order": 0}, "run_times": ["a learned potential's quench at 7 K/ps in LAMMPS, 4 melts to a run, 4 runs (399 to 402 atoms): 2,612 to 2,754 s each on 4 vCPUs (AMD EPYC).", "a learned potential's quench of 6 small cells in LAMMPS (82 atoms): 202 s on 4 vCPUs (AMD EPYC).", "r²SCAN relaxation, 6 runs (79 to 82 atoms): 48 to 109 s each on 16 vCPUs (AMD EPYC).", "r²SCAN single point, 6 runs (79 to 82 atoms): 6 to 25 s each on 16 vCPUs (AMD EPYC, Intel Xeon).", "HSE06 single point, 6 runs (79 to 82 atoms): 15 to 28 s each on 16 vCPUs (AMD EPYC)."]}